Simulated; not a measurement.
{"formula": "Rb2Zn3O4", "space_group": "C2/c", "property": "elastic stiffness", "method": {"name": "r²SCAN, from the stresses under strains of about 1% with the atoms relaxed, at 0 K", "program": "dft", "known_error": "In our tests of r²SCAN on semiconductors and insulators without moments, the bulk modulus was typically 6% from the measured one (167 crystals), and the shear modulus 4%, mostly too high (57)."}, "notes": ["The constants are the independent ones, in Voigt's notation, with x along a and y in the plane of a and b.", "The first three moduli are a polycrystal's, as Hill's means of Reuss's and Voigt's bounds, and they give the sound speeds and the Debye temperature. The hydrostatic bulk modulus is a single crystal's, in the limit of zero pressure. The minimum conductivity is Cahill's estimate of what vibrations alone would carry in the same solid fully disordered, at high temperature, and isn't the crystal's.", "An elastically stable crystal can still have unstable vibrations.", "The remaining notes are on the crystal's structure and ground state.", "The gap of an oxide of Zn, Cd, In or tetravalent Sn in r²SCAN is often half the real one."], "structure": {"cell": {"a": 15.214, "b": 6.491, "c": 5.735, "beta": 101.25}, "sites": [["Rb", "8f", 0.1156, 0.1334, 0.5005], ["Zn", "4e", 0, 0.5162, 0.25], ["Zn", "8f", 0.1948, 0.3855, 0.0888], ["O", "8f", 0.0644, 0.3427, 0.0406], ["O", "8f", 0.2409, 0.3799, 0.7894]], "relaxed_in": "r²SCAN", "starting_structure": "a calculated one from the Materials Project"}, "values": {"bulk_modulus_GPa": 64.0, "shear_modulus_GPa": 31.0, "young_modulus_GPa": 80.1, "poisson_ratio": 0.29, "elastically_stable": true, "elastic_constants_GPa": {"C11": 102, "C12": 36.6, "C13": 38.2, "C22": 98.7, "C23": 56.9, "C33": 117, "C44": 36.9, "C55": 26.0, "C66": 34.4, "C15": 1.5, "C25": 1.5, "C35": 1.8, "C46": 8.7}, "density_g_per_cm3": 5.15, "hydrostatic_bulk_modulus_GPa": 63.4, "bulk_modulus_bounds_GPa": [63.4, 64.5], "shear_modulus_bounds_GPa": [30.2, 31.8], "universal_anisotropy_index": 0.3, "bulk_over_shear_modulus": 2.06, "young_moduli_along_x_y_z_GPa": [84.6, 67.4, 81.0], "linear_compressibilities_along_x_y_z_per_TPa": [6.43, 5.61, 3.73], "longitudinal_sound_speed_km_per_s": 4.52, "transverse_sound_speed_km_per_s": 2.45, "mean_sound_speed_km_per_s": 2.74, "debye_temperature_K": 327, "minimum_lattice_thermal_conductivity_W_per_m_K": 0.85}, "ground_state": {"method": "r²SCAN", "program": "dft", "energy_above_hull_meV_per_atom": 0, "magnetic_order": "none"}, "run_times": {"this_property": ["r²SCAN relaxation in a fixed cell for the elastic constants, 9 runs (18 atoms, 75 k-points): from 8 s (1 step) to 22 s (4 steps) on 16 vCPUs (AMD EPYC), summing to 2.6 min."]}}